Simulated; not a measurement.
{"material": "amorphous SiO₂/largely crystalline HfO₂ with an oxide layer of 75% Ba and 25% Tb", "family": "dipole layers between amorphous silica and largely crystalline hafnia", "design": {"dopant": "Tb", "codopant": "Ba", "share": 75}, "added_cations_1e14_per_cm2": {"Ba": 5.44, "Tb": 1.81}, "method": "Learned potentials made this structure. NEP89 quenched the two films, and PET-MAD relaxed them, and then, with every mass set to 25 u, melted the middle of the stack at 5000 K, held it at 3200 K for 4.5 ps, cooled it to 1400 K in 9 ps and then to 100 K, and relaxed it. r²SCAN in our DFT code at 500 eV (PAW, Γ point, dipole correction) then relaxed it for up to 12 steps, towards 0.12 eV/Å. Atoms tagged 0 stayed where the potentials put them, and those tagged 2 moved as one body. The undoped stacks' and crystalline oxides' values were calculated beforehand in our DFT code, with the same PAW files. A threshold shift is the vacuum step of a blank, which is the same stack with a layer of HfO₂, less this stack's. The learned potential is poor for open 4f shells, so it melted Y in place of Tb, and only the DFT relaxation tells the two apart. There Tb is trivalent, with its 4f electrons held in the core, so their levels are left out of the gap.", "check_against_measurements": "This method missed its check: for six elements, differences between mean shifts were 0.32 V off, where 0.25 was allowed and predicting no change gives 0.44. That supports a large change's direction, and not its size. The other quantities are unchecked. No measured shift was compared for Ba. No measured shift was compared for Tb.", "limits": "There is no silicon channel, gate metal or fixed charge, and the layer was put at the interface by hand. The potentials have no explicit long-range electrostatics. PET-MAD's energies favour large dipoles more than r²SCAN's do, so it probably exaggerates differences between layers. The slab's free faces can set its gap. The melt's height is fixed by an assumed volume for each oxide, which the added thickness mostly repeats.", "note": "This is one small glass. Its step scatters from glass to glass by 0.6 to 1.2 V, depending on the layer, so only the mean of many is a prediction. A state's shares are as our DFT code divides it among the atoms, and another division would give other shares.", "caution": "Some of these results are doubtful; see the notes after them.", "zero_of_the_shifts": "The blank only adds HfO₂ to HfO₂, which should shift nothing, yet its vacuum step lies 0.26 ± 0.05 V from that of the stack with no layer, for an unknown cause. So the zero of these shifts is unsure by about that much, and those from the blank were mostly more negative than the measured ones.", "threshold_shift_of_all_cells_V": {"mean": -1.059, "standard_error": 0.084, "cells": 127, "mean_from_the_stack_with_no_layer": -0.798}, "r2SCAN": {"vacuum_step_hafnia_less_silica_eV": -0.177, "slab_gap_eV": 3.974, "highest_filled_state_shares": {"O": 0.96, "Si": 0.0, "Hf": 0.04, "Ba": 0.0, "Tb": 0.0}, "lowest_empty_state_shares": {"O": 0.4, "Si": 0.0, "Hf": 0.46, "Ba": 0.01, "Tb": 0.12}, "threshold_shift_V": -1.118, "largest_force_left_eV_per_angstrom": 0.163, "dopants": {"Ba": {"effective_coordination_number": 5.66, "oxygen_bond_angstrom": 2.761, "share_of_its_oxygens_on_Si": 0.68, "share_of_its_oxygens_on_Hf": 0.48}, "Tb": {"effective_coordination_number": 5.46, "oxygen_bond_angstrom": 2.269, "share_of_its_oxygens_on_Si": 0.33, "share_of_its_oxygens_on_Hf": 0.75}}, "Si_O_Si_bridges": 41, "oxygens_on_one_Si": 14, "O_O_bonds": 0}, "structure_from_the_learned_potentials": {"cell_angstrom": [10.5, 10.5, 29.0], "elements": "O O Si O O O O Si O O O Si O O O Si O Si Si O O O O O O O Si O Si Si O O O Si O O Si O Si O Si O O O O Si O O Si O Si O O O O Si O O Si O O Si Si O O Si Si O Si Si O O O O Hf O O O O O O O O O Hf Hf O Hf Hf O O Hf O Hf O O O Hf O Hf Hf O O O O O O Hf Hf O O O Hf Hf O O Hf O Hf O O Hf O O O Hf O O O O Hf Hf O Hf O O O Hf O O O O Hf Hf Ba Ba Ba O Ba Tb O Ba O O O O O Tb O O Ba", "tags": "10001001100001100100101100100110101011111001100111110011100001001111001122121112221222121112211211212121222122111212121122221221111222112111212111111111111111111", "positions_angstrom": [[6.408, 9.034, 9.694], [10.329, 9.98, 5.232], [3.38, 1.358, 5.935], [6.757, 5.049, 8.129], [0.575, 9.529, 9.935], [6.169, 8.656, 5.432], [4.841, 9.188, 7.614], [0.672, 9.338, 14.374], [3.428, 9.052, 16.306], [3.032, 5.545, 5.007], [8.821, 7.913, 5.308], [7.364, 7.682, 5.975], [7.902, 3.769, 6.16], [8.351, 7.277, 10.117], [3.017, 2.123, 10.047], [0.332, 0.782, 6.05], [10.494, 8.426, 7.34], [4.183, 2.093, 8.924], [10.331, 9.633, 8.429], [9.469, 2.91, 8.156], [9.064, 4.767, 9.916], [4.723, 3.605, 8.756], [4.6, 6.001, 9.786], [5.206, 0.865, 9.324], [10.488, 4.592, 6.452], [1.016, 7.548, 5.041], [10.136, 3.727, 9.391], [3.54, 8.05, 5.669], [9.413, 3.357, 6.595], [3.382, 4.925, 16.02], [1.441, 7.982, 14.911], [0.295, 0.471, 7.654], [0.339, 2.698, 10.398], [10.304, 8.426, 5.71], [3.991, 7.842, 14.002], [1.853, 0.997, 5.614], [0.338, 10.232, 11.455], [6.158, 3.682, 13.041], [1.795, 2.373, 11.073], [3.357, 1.498, 18.582], [8.41, 1.296, 12.549], [9.912, 2.078, 5.728], [6.963, 6.157, 5.671], [6.391, 4.251, 10.581], [0.914, 4.706, 8.937], [3.625, 4.202, 5.773], [1.872, 6.428, 7.172], [9.667, 9.356, 15.013], [7.744, 8.379, 9.078], [3.841, 9.277, 10.178], [5.603, 4.856, 9.308], [9.317, 0.28, 11.602], [3.558, 1.579, 7.542], [3.666, 2.724, 5.083], [2.174, 3.432, 12.181], [5.011, 9.707, 9.177], [0.699, 9.237, 12.71], [4.324, 0.111, 5.468], [2.386, 6.914, 5.688], [5.187, 4.408, 6.14], [7.48, 7.823, 7.575], [9.101, 6.054, 10.945], [4.714, 9.126, 6.013], [2.556, 3.998, 6.996], [8.146, 5.39, 12.159], [7.247, 4.008, 11.912], [3.055, 7.814, 15.29], [1.512, 0.854, 11.665], [6.7, 4.818, 6.517], [1.29, 4.928, 7.408], [0.067, 6.345, 11.462], [8.781, 9.62, 8.858], [6.528, 5.722, 23.929], [1.278, 8.476, 22.168], [1.496, 5.044, 19.817], [1.27, 5.749, 21.977], [5.992, 2.889, 17.217], [10.443, 2.535, 16.406], [5.168, 5.321, 18.287], [4.782, 8.478, 22.157], [4.78, 0.503, 21.972], [6.528, 0.472, 23.924], [3.133, 6.597, 16.43], [3.025, 5.724, 23.923], [10.03, 9.596, 22.466], [8.276, 1.759, 23.561], [6.916, 7.248, 19.933], [8.277, 7.008, 23.559], [4.495, 3.291, 18.747], [2.758, 6.585, 19.734], [3.199, 4.05, 20.234], [4.778, 1.761, 23.555], [4.776, 3.227, 22.166], [9.689, 0.934, 15.576], [6.453, 4.7, 20.375], [10.028, 8.161, 23.993], [7.938, 9.781, 17.989], [8.216, 5.644, 19.875], [6.526, 8.164, 23.98], [5.051, 6.452, 19.91], [4.778, 7.013, 23.55], [6.556, 9.818, 20.365], [6.526, 2.914, 23.99], [5.741, 1.81, 19.548], [1.274, 3.224, 22.166], [10.025, 5.719, 23.929], [8.284, 8.473, 22.168], [7.051, 1.263, 18.023], [10.023, 4.343, 22.459], [10.024, 2.912, 23.986], [2.873, 9.88, 20.284], [9.353, 7.268, 19.231], [8.297, 8.931, 19.693], [3.024, 4.344, 22.459], [8.353, 4.782, 18.04], [3.031, 8.163, 23.98], [6.701, 5.019, 16.677], [10.031, 0.471, 23.938], [9.996, 3.369, 18.169], [7.718, 1.046, 16.004], [3.025, 2.913, 23.986], [3.031, 9.596, 22.455], [8.283, 0.498, 21.981], [4.779, 5.748, 21.973], [10.09, 9.857, 20.251], [1.276, 1.76, 23.558], [3.032, 0.472, 23.922], [4.35, 1.153, 15.121], [5.162, 0.052, 17.619], [4.654, 8.34, 19.097], [3.334, 0.571, 16.711], [6.528, 4.345, 22.46], [8.274, 3.22, 22.166], [1.275, 7.01, 23.557], [9.985, 4.58, 20.32], [4.935, 4.834, 15.449], [8.275, 5.748, 21.977], [1.196, 0.55, 19.721], [3.217, 3.845, 17.212], [8.67, 2.008, 18.7], [1.273, 0.501, 21.977], [7.737, 4.034, 15.365], [6.534, 9.596, 22.455], [4.776, 10.489, 19.708], [2.328, 7.172, 9.954], [4.129, 5.186, 12.828], [6.397, 9.032, 15.837], [6.997, 0.797, 13.13], [9.758, 6.981, 16.761], [6.285, 2.467, 14.899], [7.3, 6.841, 16.341], [0.154, 4.196, 13.704], [1.556, 10.155, 17.945], [2.38, 4.802, 14.763], [1.291, 0.206, 15.006], [9.461, 1.676, 13.78], [0.722, 5.1, 18.02], [2.688, 8.235, 18.413], [0.84, 2.461, 19.347], [8.278, 2.738, 11.772], [4.225, 10.466, 12.568]]}, "structure_after_r2SCAN": {"cell_angstrom": [10.5, 10.5, 29.0], "elements": "O O Si O O O O Si O O O Si O O O Si O Si Si O O O O O O O Si O Si Si O O O Si O O Si O Si O Si O O O O Si O O Si O Si O O O O Si O O Si O O Si Si O O Si Si O Si Si O O O O Hf O O O O O O O O O Hf Hf O Hf Hf O O Hf O Hf O O O Hf O Hf Hf O O O O O O Hf Hf O O O Hf Hf O O Hf O Hf O O Hf O O O Hf O O O O Hf Hf O Hf O O O Hf O O O O Hf Hf Ba Ba Ba O Ba Tb O Ba O O O O O Tb O O Ba", "tags": "10001001100001100100101100100110101011111001100111110011100001001111001122121112221222121112211211212121222122111212121122221221111222112111212111111111111111111", "positions_angstrom": [[6.411, 9.045, 9.686], [10.329, 9.98, 5.232], [3.38, 1.358, 5.935], [6.757, 5.049, 8.129], [0.676, 9.477, 9.835], [6.169, 8.656, 5.432], [4.841, 9.188, 7.614], [1.068, 9.316, 14.098], [4.038, 9.243, 16.027], [3.032, 5.545, 5.007], [8.821, 7.913, 5.308], [7.364, 7.682, 5.975], [7.902, 3.769, 6.16], [8.341, 7.284, 10.116], [3.028, 2.165, 10.02], [0.332, 0.782, 6.05], [10.494, 8.426, 7.34], [4.195, 2.094, 8.917], [10.331, 9.633, 8.429], [9.469, 2.91, 8.156], [9.085, 4.805, 9.846], [4.723, 3.605, 8.756], [4.625, 6.011, 9.765], [5.222, 0.874, 9.307], [10.488, 4.592, 6.452], [1.016, 7.548, 5.041], [10.149, 3.728, 9.386], [3.54, 8.05, 5.669], [9.413, 3.357, 6.595], [3.886, 5.088, 16.029], [1.948, 8.091, 14.751], [0.295, 0.471, 7.654], [0.36, 2.712, 10.396], [10.304, 8.426, 5.71], [4.406, 7.911, 13.747], [1.853, 0.997, 5.614], [0.5, 10.17, 11.336], [6.293, 3.56, 12.938], [1.821, 2.396, 11.059], [4.239, 1.657, 18.533], [8.663, 1.29, 12.411], [9.912, 2.078, 5.728], [6.963, 6.157, 5.671], [6.418, 4.246, 10.542], [0.932, 4.693, 8.933], [3.625, 4.202, 5.773], [1.872, 6.428, 7.172], [10.106, 9.385, 14.803], [7.741, 8.385, 9.078], [3.833, 9.302, 10.173], [5.607, 4.855, 9.295], [9.474, 0.173, 11.506], [3.558, 1.579, 7.542], [3.666, 2.724, 5.083], [2.223, 3.428, 12.18], [5.008, 9.714, 9.181], [0.986, 9.074, 12.457], [4.324, 0.111, 5.468], [2.386, 6.914, 5.688], [5.187, 4.408, 6.14], [7.48, 7.823, 7.575], [9.116, 6.058, 10.911], [4.714, 9.126, 6.013], [2.556, 3.998, 6.996], [8.194, 5.336, 12.1], [7.349, 3.938, 11.804], [3.586, 7.968, 15.106], [1.592, 0.844, 11.571], [6.7, 4.818, 6.517], [1.29, 4.928, 7.408], [0.078, 6.36, 11.433], [8.791, 9.62, 8.871], [7.373, 5.834, 23.583], [2.123, 8.588, 21.822], [2.403, 4.912, 19.217], [2.115, 5.86, 21.631], [6.727, 2.985, 17.036], [11.004, 2.686, 15.977], [6.041, 5.512, 18.007], [5.627, 8.59, 21.81], [5.626, 0.615, 21.626], [7.373, 0.584, 23.578], [3.691, 6.801, 16.284], [3.871, 5.835, 23.577], [10.876, 9.708, 22.12], [9.121, 1.871, 23.215], [7.715, 7.325, 19.683], [9.122, 7.12, 23.212], [5.551, 3.485, 18.712], [3.561, 6.577, 19.311], [4.113, 4.151, 20.022], [5.623, 1.873, 23.209], [5.622, 3.338, 21.82], [10.28, 1.034, 15.232], [7.229, 4.661, 19.99], [10.873, 8.273, 23.647], [8.78, 9.821, 17.678], [9.014, 5.722, 19.537], [7.371, 8.275, 23.634], [5.815, 6.634, 19.605], [5.623, 7.125, 23.204], [7.399, 9.916, 20.013], [7.371, 3.025, 23.644], [6.661, 1.877, 19.344], [2.119, 3.336, 21.819], [10.87, 5.831, 23.583], [9.129, 8.585, 21.822], [7.88, 1.269, 17.796], [10.868, 4.455, 22.112], [10.87, 3.023, 23.64], [3.644, 9.987, 19.953], [10.126, 7.346, 18.904], [9.146, 9.016, 19.404], [3.869, 4.456, 22.112], [9.048, 4.886, 17.659], [3.876, 8.274, 23.634], [7.335, 5.146, 16.318], [10.876, 0.582, 23.592], [10.678, 3.509, 17.777], [8.353, 1.116, 15.776], [3.87, 3.024, 23.64], [3.876, 9.707, 22.109], [9.128, 0.609, 21.634], [5.624, 5.86, 21.627], [10.953, 9.991, 19.891], [2.121, 1.871, 23.212], [3.877, 0.583, 23.576], [4.727, 1.423, 14.97], [5.962, 0.157, 17.35], [5.396, 8.476, 18.814], [4.129, 0.727, 16.682], [7.373, 4.456, 22.114], [9.119, 3.332, 21.82], [2.12, 7.122, 23.211], [10.814, 4.69, 19.913], [5.409, 4.93, 15.381], [9.12, 5.859, 21.631], [2.022, 0.807, 19.438], [3.831, 4.254, 17.434], [9.538, 2.02, 18.393], [2.118, 0.613, 21.631], [8.266, 4.094, 14.956], [7.379, 9.708, 22.109], [5.584, 10.606, 19.481], [2.362, 7.18, 10.043], [4.344, 5.142, 12.797], [7.136, 9.147, 15.388], [7.359, 0.753, 13.162], [10.414, 7.11, 16.464], [6.755, 2.455, 14.77], [7.974, 6.921, 15.886], [0.323, 4.365, 13.728], [2.341, 10.467, 17.642], [2.821, 4.852, 14.843], [1.69, 0.26, 14.457], [9.825, 1.782, 13.485], [1.359, 5.21, 17.545], [3.377, 8.379, 18.215], [1.71, 2.728, 18.903], [8.342, 2.654, 11.554], [4.161, 10.612, 12.645]]}, "notes_on_the_results": {"known_limit": "Where our DFT code holds a lanthanide's 4f shell in the core, it uses pslibrary's PAW files with an added f projector. That projector was set by agreement with VASP, so a repeat in VASP isn't wholly independent. "}, "run_times": ["melt and quench of 2 cells with the learned potential PET-MAD, 64 runs (161 atoms): 2,252 to 5,806 s each on 4 vCPUs (AMD EPYC, Intel Xeon).", "r²SCAN relaxation in our DFT code, 127 runs (161 atoms): 147 to 1,047 s each on 16 vCPUs (AMD EPYC, Intel Xeon).", "HSE06 single point in our DFT code, 4 runs (161 atoms): 501 to 868 s each on 16 vCPUs (AMD EPYC, Intel Xeon)."]}